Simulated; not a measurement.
{"formula": "Pm2O3", "space_group": "Ia-3", "property": "electronic permittivity and Born charges", "method": {"name": "HSE06 perturbation theory, with the ions held, on the structure from r²SCAN", "program": "our DFT code", "known_error": "In our tests of HSE06 on 19 crystals without moments, the electronic permittivity was typically 2% from the measured one, and at worst 35% too low, but no tested crystal had 4f in the core."}, "notes": ["The indices and the reflectance, at normal incidence, hold well below the gap and above the vibrations, and the polarisability is by Clausius and Mossotti's relation.", "Tensors have x along a and y in the plane of a and b, and a Born tensor is that of the atom at its site's listed position, with a row for each direction of the field. An element's sites are numbered in the structure's order.", "The structure's stability wasn't tested in HSE06.", "The remaining notes are on the crystal's structure and ground state.", "Pm is calculated as trivalent, with its 4f electrons held in the core, so their moment and levels are left out. Its PAW file is pslibrary's, regenerated with an added f projector that was set by agreement with VASP.", "The gap in r²SCAN is usually too narrow, but the 4f levels that are left out, above all Pr's and Tb's, can really lie inside a wide gap, and make the real one narrower still."], "values": {"electronic_permittivity": 3.7, "refractive_index": 1.92, "principal_refractive_indices": [1.925, 1.925, 1.925], "birefringence": 0.0, "reflectance_below_the_gap": 0.1, "electronic_polarisability_Å3_per_formula_unit": 9.5, "electronic_permittivity_tensor": [[3.7, 0, 0], [0, 3.7, 0], [0, 0, 3.7]], "born_charges_e": [{"site": "Pm1", "mean": 3.93, "tensor": [[3.93, -0.53, -0.49], [-0.49, 3.93, -0.53], [-0.53, -0.49, 3.93]]}, {"site": "Pm2", "mean": 3.75, "tensor": [[3.57, 0, 0], [0, 3.67, 0.35], [0, 0.4, 4.01]]}, {"site": "O", "mean": -2.53, "tensor": [[-2.44, 0, 0.25], [0.04, -2.36, -0.26], [0.21, -0.17, -2.79]]}]}, "structure": {"cell": {"a": 11.032}, "sites": [["Pm", "8a", 0, 0, 0], ["Pm", "24d", 0.2811, 0, 0.25], ["O", "48e", 0.1001, 0.1407, 0.6288]], "relaxed_in": "r²SCAN", "starting_structure": "a calculated one from the Materials Project"}, "ground_state": {"method": "r²SCAN", "program": "our DFT code", "energy_above_hull_meV_per_atom": 0, "magnetic_order_without_4f_moments": "none"}, "run_times": {"this_property": ["Our DFT code, HSE06 single point (40 atoms, 2×2×2 k-mesh): 2.4 min on 16 vCPUs (AMD EPYC).", "Our DFT code, HSE06 DFPT permittivity and Born charges with their ground state (40 atoms, 2×2×2 k-mesh): 4.5 min on 32 vCPUs (AMD EPYC).", "Together these used 3.1 vCPU-hours."]}}